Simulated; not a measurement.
{"fragment": "MoOBr2", "formula": "MoOBr2", "face": "Mo₅Si₃(110)", "about": "Part of a network of reactions for the thermal atomic layer deposition of Mo5Si3 on itself. The slab was cut from the crystal at rev-vdW-DF2's lattice (a = 9.661, c = 4.905 Å), and is 6.8 Å thick, with its lowest 39% of atoms held and Si outermost. In rev-vdW-DF2 it had the lowest surface energy of 18 endings of 3 low-index faces that aren't polar, each in its smallest cell, at chemical potentials midway between those of the film's equilibria with its two neighbouring solids. In rev-vdW-DF2's tests of this slab with Cl, CO and an adatom, a finer k-mesh than the energies' moved an energy of adsorption by up to 0.01 eV (0.7%), a wider cell (where the site was the same) by 0.010 eV (0.5%), and more held layers by 0.11 eV (5.8%), where the percentages are of those energies' mean size.", "method": "Plane-wave PAW DFT. rev-vdW-DF2 made the structures and vibrations, from starts that learned potentials proposed, and r²SCAN+rVV10, optB88-vdW and RPBE are single points on those structures. optB88-vdW is close kin to rev-vdW-DF2, so their agreement shows little, and RPBE has no dispersion, so it binds large fragments too weakly. A star marks what is adsorbed. Each fragment is alone in its cell on a clean face, where a film that grows is crowded and rough. Energies are electronic, with no zero-point energy unless they say so. The slab is Mo30Si24, with its lowest 21 atoms held, in a cell of 1.01 nm² by 22.5 Å, with a dipole correction. Its k-mesh is 2×2 shifted for structures and 3×3 for energies, which are extrapolated from a Gaussian smearing of 0.2 eV. Each energy had a search for lower electronic states. rev-vdW-DF2's also tested for a magnet, and the other methods have spin only where it found one. Free molecules and solids were relaxed in rev-vdW-DF2 too, in cells and meshes of their own, and each method has one cutoff for them and the slab. Atoms count as bonded within 1.22 times the sum of their covalent radii plus 0.1 Å, and hollows of different stacking aren't told apart. Wavenumbers are with the slab held still, so by the reduced mass the stretch of a bond to one of its atoms is too low, by up to about half where that atom is much the lighter.", "search": "The learned potential PET-MAD relaxed 112 starts, which were made by docking it at random sites. It then tried 64 changes to the lowest. Another learned potential relaxed 144 more starts. DFT relaxed 3 of the proposed structures.", "known_errors": ["Against 9 binding energies of H, O and small molecules on Ru, Rh and Ir, derived from measurements, the mean absolute error was 0.33 eV (29% of the mean size) in rev-vdW-DF2, 0.49 (43%) in r²SCAN+rVV10, 0.33 (29%) in optB88-vdW and 0.29 (25%) in RPBE. In rev-vdW-DF2, all of them were too strong. RPBE's error is mostly that of NH₃ and two alkanes, which it binds too weakly or not at all. In rev-vdW-DF2, 7 differences between them of over 0.2 eV (0.61 on average) were 25% off, and 100% had the right sign. So rev-vdW-DF2 missed our pass mark (0.2 eV and 25%, with differences under 50% off and 85% right in sign). Trends between faces are barely tested. No measured case had a halogen, a precursor or a large ligand, or was on Mo or a compound.", "In all 26 whole reactions that were checked against tabulated enthalpies (of metal halides, carbonyls and RuO₄), all four methods put the way from the gaseous precursor to the film too far uphill, by a mean 1.6 to 1.9 eV a molecule (47% to 57% of the mean size). Their spread doesn't show this error, and how it's shared among the steps is unknown.", "A random 75 early fragments were searched again, about three times as hard and from another seed. In rev-vdW-DF2 that found a state over 0.1 eV lower (3% of a mean formation energy) in 6 of them, by at most 0.8 eV. The larger ones among them had had about 50 to 65 starts on PET-MAD, where later ones have 112."], "first_starts_that_became_something_else_on_PET-MAD": {"MoOBr* + Br*": 11, "MoBr2* + O*": 4}, "adsorption_energy_eV": {"reaction": "MoOBr2(g) → MoOBr2*", "unpaired_electrons_in_the_gas": 2, "rev-vdW-DF2": -4.36, "r²SCAN+rVV10": -4.46, "optB88-vdW": -4.21, "RPBE": -2.52, "range": "1.94 eV, 50% of their mean size (0.25 eV without RPBE)", "signs": "agree"}, "formation_energy_eV": {"reaction": "Mo(solid) + 2 HBr(g) + H2O(g) → MoOBr2* + 2 H2(g)", "rev-vdW-DF2": -3.43, "r²SCAN+rVV10": -3.67, "optB88-vdW": -3.58, "RPBE": -2.11, "range": "1.56 eV, 49% of their mean size (0.24 eV without RPBE)", "signs": "agree"}, "desorption": {"about": "Whole, by detailed balance with an ideal gas, assuming that every collision sticks with no barrier, on 15 sites a nm². It may react sooner. The adsorbate's atoms vibrate harmonically on a rigid slab, with imaginary modes and those under 50 cm⁻¹ raised to that, which understates the entropy of what is loosely bound.", "°C": [200, 300, 400], "rev-vdW-DF2_zero_point_change_on_adsorbing_eV": 0.04, "free_energy_of_adsorption_at_10_Pa_eV": {"rev-vdW-DF2": [-2.77, -2.45, -2.13], "r²SCAN+rVV10": [-2.86, -2.54, -2.23], "optB88-vdW": [-2.61, -2.29, -1.97], "RPBE": [-0.93, -0.61, -0.29]}, "log10_rate_constant_per_s": {"rev-vdW-DF2": [-25.8, -17.9, -12.3], "r²SCAN+rVV10": [-26.8, -18.7, -13.1], "optB88-vdW": [-24.1, -16.5, -11.2], "RPBE": [-6.2, -1.7, 1.4], "range": [20.6, 17.0, 14.5], "range_without_RPBE": [2.7, 2.2, 1.9]}}, "in_rev-vdW-DF2": {"bonded": "Mo to 3 Mo and 3 Si; Br to 2 Mo (×2); O to 1 Si", "bonds_to_the_slab_Å": {"Mo1–Si(s)": [2.44, 2.48, 2.59], "Mo1–Mo(s)": [2.83, 3.0, 3.06], "Br2–Mo(s)": [2.66, 2.79], "Br3–Mo(s)": [2.64, 2.71], "O4–Si(s)": [1.68]}, "own_bonds_Å": {"Mo1–Br2": 2.63, "Mo1–Br3": 2.83, "Mo1–O4": 1.97}, "bader_charge_e": -1.48, "bader_charges_e": {"Mo1": 0.73, "Br2": -0.46, "Br3": -0.44, "O4": -1.31}, "work_function_eV": {"clean": 4.92, "with_it": 4.79}, "d_band_centre_of_the_bonded_atoms_when_clean_eV": -0.34, "largest_move_of_a_slab_atom_Å": 0.29, "wavenumbers_cm-1": "77 85 101 108 138 154 179 183 215 269 468 639", "poses_and_their_eV_above_it_on_the_structures_mesh": [["Mo to 3 Mo and 3 Si; Br to 2 Mo (×2); O to 1 Si", 0.0], ["Mo to 3 Mo and 3 Si; Br to 2 Mo; O to 2 Mo", 0.13], ["Mo to 3 Mo and 3 Si; Br to 2 Mo (×2)", 0.35]], "structure_Å": "Mo1 0.00 0.00 0.75; Br2 -2.51 0.40 1.41; Br3 0.65 -2.68 1.38; O4 1.76 0.22 1.59; Mo(s) 0.66 0.62 -1.93; Si(s) -1.03 -1.24 -1.09; Mo(s) -1.95 1.55 -0.92; Mo(s) 1.71 -1.92 -0.92; Si(s) 2.42 0.69 0.12; Si(s) 0.47 2.34 0.09; Mo(s) -3.71 -0.46 -0.96; Mo(s) -0.13 -3.83 -0.95"}, "run_times": ["a search for a fragment's poses with the learned potential PET-MAD (58 atoms): 267 s on 16 vCPUs (Intel Xeon).", "relaxations with a learned potential, and not DFT (58 atoms): 19 s on one shared H100.", "rev-vdW-DF2 relaxation of a slab, 4 runs (54 to 58 atoms): 20 to 293 s each on 16 vCPUs (AMD EPYC, Intel Xeon).", "rev-vdW-DF2 single point on a slab, with a search for lower electronic states, 3 runs (54 to 58 atoms): 14 to 602 s each on 16 vCPUs (AMD EPYC, Intel Xeon).", "r²SCAN+rVV10 single point on a slab, with a search for lower electronic states, 2 runs (54 to 58 atoms): 105 to 188 s each on 16 vCPUs (Intel Xeon).", "optB88-vdW single point on a slab, with a search for lower electronic states, 2 runs (54 to 58 atoms): 19 to 30 s each on 16 vCPUs (AMD EPYC).", "RPBE single point on a slab, with a search for lower electronic states, 2 runs (54 to 58 atoms): 16 to 33 s each on 16 vCPUs (AMD EPYC, Intel Xeon).", "rev-vdW-DF2 force constants of an adsorbate by finite differences in the DFT code (58 atoms): 153 s on 16 vCPUs (AMD EPYC)."]}